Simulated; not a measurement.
{"formula": "LiInNpBr6", "space_group": "P-31c", "property": "relaxed structure and formation energy", "method": {"name": "r²SCAN+U (U = 1 eV on Np)", "program": "dft", "known_error": "On 18 oxides and halides of Np and Pu in our tests, each left out of the fit of its elements' energies, it missed measured formation enthalpies by 0.04 eV per atom on average, but, partly against estimated enthalpies, it put some halides 0.05 to 0.27 too low."}, "notes": ["A learned potential took the relaxation's first steps, and DFT finished it. No distortion of lower symmetry was looked for, except any that an order of spins or orbitals brings, so the crystal may be unstable against one.", "The values with spin–orbit coupling rest on a further run, with no atom moved and the spins started along c. All the others leave it out.", "The hull is built from a list of measured and predicted phases of these elements, in the same method. Most of those were relaxed by a learned potential and then loosely by DFT, which in a few left the potential's cell as it was.", "The energies of the metals with a U, and of O₂, F₂ and Cl₂, each have a shift that is fitted to measured formation enthalpies.", "In our tests on halides, partly against estimated enthalpies, the method favoured trivalent Np too much, by up to 0.25 eV per atom, which bears on the energy above the hull.", "The formation energy is relative to bcc Li, tetragonal In, Np's fitted energy and solid Br₂.", "Our list of phases has no other structure of this formula, so none was compared.", "The moments on neptunium are the spins alone, without the orbital moment, which opposes the spin and is usually as large or larger. The real moments on neptunium, and their order, may be quite different, or they may vanish.", "Neptunium has no stable isotope, so this crystal is radioactive.", "The formation energy isn't corrected for spin–orbit coupling.", "In our tests on NpO₂ and PuO₂, the gap in r²SCAN+U was 0.9 to 1.4 eV too narrow (against the measured gaps in McCleskey et al., J. Appl. Phys. 113, 013515, 2013).", "r²SCAN+U can choose the wrong magnetic order, or give one to a crystal that really has none."], "caution": "Some of these results are doubtful; see the notes after them.", "values": {"formation_energy_eV_per_atom": -1.467, "energy_above_hull_meV_per_atom": 114, "band_gap_eV": 1.05, "gap_is_direct": false, "least_direct_gap_eV": 1.16, "density_g_per_cm3": 4.44, "volume_Å3_per_atom": 34.81, "magnetic_order": "antiferromagnetic", "kind_of_order_is_decided_in_this_method": false, "net_moment_μB_per_formula_unit": 0.0, "band_gap_with_spin_orbit_eV": 0.98, "dimensions_of_bonding": 3, "is_polar": false, "nearest_neighbours_Å": {"Li–Br": 2.77, "Np–Br": 2.78, "In–Br": 3.26}, "neighbours": {"Li": "6 Br at 2.77 Å [LiBr₆ octahedron, angles 84 to 95°]", "In": "6 Br at 3.26 Å [InBr₆ octahedron]", "Np": "6 Br at 2.78 Å [NpBr₆ octahedron, angles 84 to 95°]", "Br": "1 Li at 2.77 Å, 1 Np at 2.78 Å and 1 In at 3.26 Å"}, "lowest_mixture_of_other_formulas": [{"formula": "NpBr3", "space_group": "P6_3/m", "share_of_atoms": 0.444, "formation_energy_eV_per_atom": -1.975, "structure_is_from": "the Materials Project"}, {"formula": "LiBr", "space_group": "P6_3mc", "share_of_atoms": 0.222, "formation_energy_eV_per_atom": -1.743, "structure_is_from": "the Materials Project"}, {"formula": "In2Br3", "space_group": "P2_12_12_1", "share_of_atoms": 0.185, "formation_energy_eV_per_atom": -0.886, "structure_is_from": "the Materials Project"}, {"formula": "InBr3", "space_group": "C2/m", "share_of_atoms": 0.148, "formation_energy_eV_per_atom": -1.024, "structure_is_from": "the Materials Project"}], "energy_above_that_mixture_meV_per_atom": 114}, "structure": {"cell": {"a": 7.126, "c": 14.248}, "sites": [["Li", "2c", "1/3", "2/3", 0.25], ["In", "2b", 0, 0, 0], ["Np", "2d", "2/3", "1/3", 0.25], ["Br", "12i", -0.001, 0.3628, 0.6386]], "relaxed_in": "r²SCAN+U (U = 1 eV on Np)", "before_relaxation": {"source": "a calculated one from the Alexandria database", "space_group": "P-31c", "cell": {"a": 7.175, "c": 14.371}, "sites": [["Li", "2c", "1/3", "2/3", 0.25], ["In", "2b", 0, 0, 0], ["Np", "2d", "2/3", "1/3", 0.25], ["Br", "12i", 0.0005, 0.3641, 0.6394]]}}, "notes_on_the_results": {"notes": ["Through its 6 Br, Li shares edges with 3 Np, and corners with 6 In. Through its 6 Br, In shares corners with 6 Li and 6 Np. Through its 6 Br, Np shares edges with 3 Li, and corners with 6 In.", "The LiBr in the mixture lies 7 meV per atom below its usual form, which is in space group Fm-3m (COD 9008664).", "The magnetic order is undecided, since the lowest states are too close to rank with confidence. The spins lie 7.1 Å or more apart and hardly couple, so they would be paramagnetic at all but the lowest temperatures.", "The gap depends on the order: in r²SCAN+U and on the same k-points, another state, with a net moment of 3.0 μB per formula unit, has a gap that is 0.07 eV narrower.", "Occupations of the f shells' natural orbitals, out of 1 for each spin, with U = 1 eV on Np: Np, majority 1.00 × 3, 0.18, 0.17 × 2, 0.00 and minority 0.10, 0.09 × 2, 0.02 × 3, 0.00. These 5f orbitals are found without spin–orbit coupling, which would mix them, so the real states are combinations of them.", "The electrons with a U may settle in several states, and this is the lowest that a search found in this cell.", "The band gap is indirect, from Γ to a point near k = (0.67, −0.33, 0.22). The least direct gap lies at Γ. Here k is in the reciprocal axes of the conventional cell."]}, "run_times": {"relaxation_and_ground_state": ["The learned potential PET-OMat, first guess at the structure, which DFT may not use (18 atoms): 10 s on 4 vCPUs (AMD EPYC).", "r²SCAN+U single point, 9 runs (18 atoms, spin-polarised): from 57 s (12 k-points, light settings) to 8.1 min (32 k-points) on 4 vCPUs (Intel Xeon), summing to 28 min.", "r²SCAN+U single point, 6 runs (spin-polarised): from 33 s (36 atoms, 16 k-points, light settings) to 3.3 min (18 atoms, 32 k-points) on 16 vCPUs (Intel Xeon), summing to 7.6 min.", "r²SCAN+U search for the lowest filling of the orbitals, 2 runs (18 atoms, 4 k-points, spin-polarised, light settings): 29 s to 4.5 min each on 4 vCPUs (Intel Xeon).", "r²SCAN+U relaxation, 4 runs (18 atoms, spin-polarised): from 74 s (32 k-points, 2 steps) to 3.3 min (32 k-points, 8 steps) on 16 vCPUs (Intel Xeon), summing to 8.2 min.", "r²SCAN+U single point with band energies, 3 runs (18 atoms, spin-polarised): from 42 s (12 k-points, bands at 9 k-points) to 1.7 min (75 k-points, bands at 29 k-points) on 16 vCPUs (Intel Xeon), summing to 3.8 min.", "r²SCAN+U+SOC single point with band energies (18 atoms, 12 k-points, bands at 9 k-points): 2.8 min on 16 vCPUs (Intel Xeon).", "Together these used 8.2 vCPU-hours."]}}